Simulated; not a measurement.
{"formula": "CuCoS2", "space_group": "R-3m", "property": "spin–orbit splittings at the band edges", "method": {"name": "r²SCAN with spin–orbit coupling", "program": "dft", "known_error": "In our tests on 11 semiconductors with no atom heavier than tellurium, r²SCAN's split-off energies were typically 5% under the measured ones (in Carrier and Wei, arXiv:cond-mat/0403409), while its gaps are usually too narrow, and its spin splittings have had only one test against measurement (Sakano et al., arXiv:1205.3005)."}, "notes": ["The bands, and so the gap, were made self-consistent with spin–orbit coupling, with no atom moved.", "The crystal has an inversion, which with time reversal keeps every level twofold, so no band's spins are split.", "Coordinates of k are in the reciprocal axes of the conventional cell.", "The remaining notes are on the crystal's structure and ground state.", "r²SCAN puts Cu's and Ag's filled d levels too high, so such a compound's gap is typically 0.6 to 1.1 eV too narrow, and can close."], "structure": {"cell": {"a": 3.357, "c": 19.747}, "sites": [["Cu", "3a", 0, 0, 0], ["Co", "3b", 0, 0, 0.5], ["S", "6c", 0, 0, 0.1083]], "relaxed_in": "r²SCAN", "starting_structure": "a calculated one from the Alexandria database"}, "values": {"r²SCAN_gap_without_the_coupling_eV": 0.56, "r²SCAN_gap_with_the_coupling_eV": 0.51, "valence_top_at": "zone-boundary point k = (0, 0, 1.5)", "conduction_bottom_at": "near k = (0, 0.31, 0.9)", "valence_spin_splitting_meV": 0, "valence_spin_splitting_coefficient_α_eV_Å": 0, "conduction_spin_splitting_meV": 0, "conduction_spin_splitting_coefficient_α_eV_Å": 0}, "ground_state": {"method": "r²SCAN", "program": "dft", "energy_above_hull_meV_per_atom": 60, "magnetic_order": "none"}, "notes_on_the_results": {"notes": ["Without the coupling, neither edge is a threefold level that lies clear of the other bands, so no split-off energy is given."]}, "run_times": {"this_property": ["r²SCAN+SOC single point with band energies (4 atoms, 256 k-points, with a search for the band edges over many further k-points): 12 s on 4 vCPUs (AMD EPYC)."]}}